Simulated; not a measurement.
{"formula": "Tm(HCO2)3", "space_group": "R3m", "property": "Seebeck coefficient against doping and temperature", "of": {"carriers": "electrons"}, "method": {"name": "Boltzmann equation at a constant relaxation time, on HSE06's bands without spin–orbit coupling, as our own script fitted them to its levels and r²SCAN's", "program": "Our DFT code and BoltzTraP2 26.3.1", "known_error": "In our only tests with gaps over 1 eV in r²SCAN, on three oxides and TiCoSb, whose gaps reach 2.2 eV, it fell short of all 14 measured coefficients, typically by a third. Those tests were with spin–orbit coupling."}, "notes": ["BoltzTraP2 interpolated the bands from 166 k-points that symmetry leaves distinct, and misses further points near the edges by about 1 meV.", "Each mass is that of one parabolic band with as many electrons and the same conductivity or Seebeck coefficient.", "The values without an axis are for grains of all orientations side by side.", "While one sign of carrier conducts, the coefficient depends on how the relaxation time changes with energy, and not on its length. The second set of values has scattering in proportion to the density of states, which in doped crystals missed measurements by more, nearly always falling short, and sometimes had the wrong sign.", "Doping only moves the Fermi level in the static crystal's bands, which is crude at 10²¹ per cm³. Phonon drag and polarons are left out, and whether the crystal can be so doped or so heated isn't calculated.", "The remaining notes are on the crystal's structure and ground state.", "Tm is calculated as trivalent, with its 4f electrons held in the core, so their moment and levels are left out. Its PAW file is pslibrary's, regenerated with an added f projector that was set by agreement with VASP.", "Tm's empty 4f level may really lie below the conduction band, and narrow the gap.", "The gap in r²SCAN is usually too narrow, unless a real 4f level lies inside it."], "caution": "Some of these results are doubtful; see the notes after them.", "structure": {"cell": {"a": 10.248, "c": 3.908}, "sites": [["Tm", "3a", 0, 0, 0], ["H", "9b", 0.1613, 0.8387, 0.4809], ["C", "9b", 0.1794, 0.8206, 0.2134], ["O", "9b", 0.1302, 0.8698, 0.9833], ["O", "9b", 0.2497, 0.7503, 0.159]], "relaxed_in": "r²SCAN", "starting_structure": "a calculated one from the Materials Project"}, "values": {"net_doping_per_cm3": [1e+18, 1e+19, 1e+20, 1e+21], "seebeck_coefficient_microvolt_per_K": {"300 K": [-579, -382, -193, -59], "600 K": [-670, -472, -278, -110], "900 K": [-725, -527, -331, -151]}, "seebeck_coefficient_with_scattering_by_density_of_states_microvolt_per_K": {"300 K": [-526, -330, -149, -32], "600 K": [-617, -419, -226, -66], "900 K": [-668, -469, -274, -96]}, "seebeck_coefficient_by_axis_microvolt_per_K": {"a": {"300 K": [-580, -383, -194, -60], "600 K": [-672, -474, -279, -112], "900 K": [-728, -530, -334, -155]}, "c": {"300 K": [-576, -379, -190, -56], "600 K": [-666, -468, -273, -104], "900 K": [-717, -519, -323, -141]}}, "conductivity_over_relaxation_time_1e18_per_ohm_m_s": {"300 K": [0.023, 0.23, 2.2, 20], "600 K": [0.021, 0.21, 2.1, 19], "900 K": [0.02, 0.2, 2.0, 18]}, "conductivity_over_relaxation_time_by_axis_1e18_per_ohm_m_s": {"a": {"300 K": [0.024, 0.24, 2.4, 22], "600 K": [0.023, 0.23, 2.3, 21], "900 K": [0.022, 0.22, 2.2, 20]}, "c": {"300 K": [0.019, 0.19, 1.9, 16], "600 K": [0.018, 0.18, 1.7, 15], "900 K": [0.016, 0.16, 1.6, 14]}}, "fermi_level_above_the_conduction_band_bottom_eV": {"300 K": [-0.11, -0.05, 0.02, 0.17], "600 K": [-0.27, -0.15, -0.03, 0.16], "900 K": [-0.46, -0.28, -0.1, 0.13]}, "conductivity_mass_in_electron_masses": {"300 K": [1.2, 1.2, 1.3, 1.4], "600 K": [1.3, 1.3, 1.3, 1.5], "900 K": [1.4, 1.4, 1.4, 1.5]}, "seebeck_mass_in_electron_masses": {"300 K": [1.9, 1.9, 1.9, 2.0], "600 K": [2.0, 2.0, 2.0, 2.0], "900 K": [2.0, 2.0, 2.0, 2.1]}, "highest_power_factor_over_relaxation_time_1e10_W_per_m_K2_s": {"300 K": 9.1, "600 K": 24, "900 K": 42}, "doping_at_that_power_factor_per_cm3": {"300 K": 2e+20, "600 K": 6e+20, "900 K": 1e+21}, "seebeck_coefficient_at_that_power_factor_microvolt_per_K": {"300 K": -136, "600 K": -138, "900 K": -151}, "gap_of_these_bands_eV": 5.8}, "ground_state": {"method": "r²SCAN", "program": "our DFT code", "energy_above_hull_meV_per_atom": 132, "magnetic_order_without_4f_moments": "none"}, "notes_on_the_results": {"notes": ["The bands are r²SCAN's, corrected by a fit to HSE06's own levels at 60 k-points. Near the edges the fit misses a point that is left out of it by about 2 meV, on average.", "The bands have a gap of 5.80 eV, against a gap of 4.49 eV in r²SCAN. The 4f electrons of Tm are held in the core. That leaves out their moments, which would scatter the carriers, and their levels, which may lie in the gap and trap them.", "Within 0.3 eV of their bottom, the conduction bands have minima at the zone-boundary point k = (0, 1, 0.5) (one valley, shared by 2 bands). Here k is in the reciprocal axes of the conventional cell. Valleys with a barrier of under 15 meV between them count as one.", "These bands leave out spin–orbit coupling, which our DFT code can't give with the PAW files that we made to hold 4f in the core. It would change the coefficient wherever it splits or moves a band's edge, and may well split the electrons', which several bands share. In VASP's r²SCAN, the bands have a gap of 4.47 eV with it, and a gap of 4.48 eV without.", "The highest power factor is sought among the dopings of 10¹⁷ to 10²¹ per cm³ that give the coefficient the carriers' own sign, and leave the Fermi level within 0.5 eV of the gap. At 900 K it is still rising at one of those limits."]}, "run_times": {"this_property": ["Our DFT code, r²SCAN single point with band energies, 4 runs (13 atoms, 112 k-points): from 7 s (bands at 12 k-points) to 14 s (bands at 133 k-points) on 4 vCPUs (Intel Xeon), summing to 39 s.", "Gaussian-process model of a hybrid's correction to the bands, 3 runs: 1 to 2 s each on 4 vCPUs (AMD EPYC), summing to 4 s.", "Our DFT code, HSE06 single point with band energies, 2 runs (13 atoms, 54 k-points, light settings): 77 s (bands at 20 k-points) and 2.8 min (bands at 28 k-points) on 16 vCPUs.", "BoltzTraP2, band interpolation and Boltzmann transport (13 atoms, 9 bands, 166 irreducible k-points): 5 s on 4 vCPUs (AMD EPYC).", "BoltzTraP2, band interpolation and search for valleys (13 atoms, 9 bands, 166 irreducible k-points): 5 s on 4 vCPUs (AMD EPYC).", "Together these used 68 vCPU-minutes."]}}